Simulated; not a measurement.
{"series": "Zn*, on the clean faces of conductors", "what_changes": "the face", "about": "These values are gathered from the members' own records, and the series may have further members that aren't given here. A pair of members is compared in the methods that have both. The methods disagree on it if two put it in opposite orders, each by more than any stated margin, and it's otherwise too close to tell if one is within that margin. Signs are counted likewise. A percentage is null where the mean size is within the margin. Agreement between methods doesn't show that they're right.", "quantities": [{"quantity": "the energy of Zn(g) → Zn*, in eV", "methods_and_checks": ["Plane-wave PAW DFT. rev-vdW-DF2 made the structures and vibrations, from starts that learned potentials proposed, and r²SCAN+rVV10, optB88-vdW and RPBE are single points on those structures. optB88-vdW is close kin to rev-vdW-DF2, so their agreement shows little, and RPBE has no dispersion, so it binds large fragments too weakly. A star marks what is adsorbed. Each fragment is alone in its cell on a clean face, where a film that grows is crowded and rough. Energies are electronic, with no zero-point energy unless they say so. Against 9 binding energies of H, O and small molecules on Ru, Rh and Ir, derived from measurements, the mean absolute error was 0.33 eV (29% of the mean size) in rev-vdW-DF2, 0.49 (43%) in r²SCAN+rVV10, 0.33 (29%) in optB88-vdW and 0.29 (25%) in RPBE. In rev-vdW-DF2, all of them were too strong. RPBE's error is mostly that of NH₃ and two alkanes, which it binds too weakly or not at all. In rev-vdW-DF2, 7 differences between them of over 0.2 eV (0.61 on average) were 25% off, and 100% had the right sign. So rev-vdW-DF2 missed our pass mark (0.2 eV and 25%, with differences under 50% off and 85% right in sign). Trends between faces are barely tested. No measured case had a halogen, a precursor or a large ligand, or was on Mo or a compound."], "members": [{"member": "Co(0001)", "rev-vdW-DF2": -1.39, "r²SCAN+rVV10": -1.75, "optB88-vdW": -1.36, "RPBE": -0.95}, {"member": "Cu(111)", "rev-vdW-DF2": -1.09, "r²SCAN+rVV10": -1.52, "optB88-vdW": -1.07, "RPBE": -0.68}, {"member": "Ir(111)", "rev-vdW-DF2": -1.74, "r²SCAN+rVV10": -2.25, "optB88-vdW": -1.68, "RPBE": -1.26}, {"member": "Mo(110)", "rev-vdW-DF2": -1.49, "r²SCAN+rVV10": -1.9, "optB88-vdW": -1.45, "RPBE": -1.11}, {"member": "Ni(111)", "rev-vdW-DF2": -1.52, "r²SCAN+rVV10": -1.83, "optB88-vdW": -1.49, "RPBE": -1.06}, {"member": "Rh(111)", "rev-vdW-DF2": -1.69, "r²SCAN+rVV10": -2.13, "optB88-vdW": -1.65, "RPBE": -1.21}, {"member": "Ru(0001)", "rev-vdW-DF2": -1.64, "r²SCAN+rVV10": -2.07, "optB88-vdW": -1.59, "RPBE": -1.18}, {"member": "W(110)", "rev-vdW-DF2": -1.5, "r²SCAN+rVV10": -1.99, "optB88-vdW": -1.45, "RPBE": -1.15}], "agreement": {"margin": 0.05, "all methods but RPBE": {"on_each_member's_sign": {"agree": 8, "disagree": 0}, "on_each_pair's_order": {"agree": 23, "disagree": 0, "too_close_to_tell": 5}}, "all methods": {"on_each_member's_sign": {"agree": 8, "disagree": 0}, "on_each_pair's_order": {"agree": 22, "disagree": 0, "too_close_to_tell": 6}}, "r²SCAN+rVV10 against rev-vdW-DF2": {"on_each_member's_sign": {"agree": 8, "disagree": 0}, "on_each_pair's_order": {"agree": 23, "disagree": 0, "too_close_to_tell": 5}, "mean_difference": -0.422, "mean_absolute_difference_as_percent_of_the_mean_size": 28.0, "mean_absolute_difference_in_changes_between_members_as_percent_of_their_mean_size": 32.8}, "optB88-vdW against rev-vdW-DF2": {"on_each_member's_sign": {"agree": 8, "disagree": 0}, "on_each_pair's_order": {"agree": 23, "disagree": 0, "too_close_to_tell": 5}, "mean_difference": 0.04, "mean_absolute_difference_as_percent_of_the_mean_size": 2.7, "mean_absolute_difference_in_changes_between_members_as_percent_of_their_mean_size": 6.7}, "RPBE against rev-vdW-DF2": {"on_each_member's_sign": {"agree": 8, "disagree": 0}, "on_each_pair's_order": {"agree": 22, "disagree": 0, "too_close_to_tell": 6}, "mean_difference": 0.432, "mean_absolute_difference_as_percent_of_the_mean_size": 28.7, "mean_absolute_difference_in_changes_between_members_as_percent_of_their_mean_size": 24.2}}}]}